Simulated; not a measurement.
{"formula": "Mg2PtO4", "space_group": "Imma", "property": "band gap under pressure", "method": {"name": "r²SCAN, from cells of slightly less and more volume with the shape and atoms relaxed, at 0 K", "program": "dft", "known_error": "In our tests of r²SCAN on nine mostly stiff crystals without moments, the gap's dE/d ln V was on average 1.0 eV from the measured one and its dE/dP 7 meV per GPa, though a soft crystal's error per GPa can be many times that."}, "notes": ["The slopes leave out spin–orbit coupling, which can change them.", "The remaining notes are on the crystal's structure and ground state.", "In our tests on compounds of Rh, Ir, Pd, Pt or Au with oxygen or a halogen, the gap in r²SCAN was typically 30 to 50% narrower than HSE06's, which may itself be too wide."], "caution": "Some of these results are doubtful; see the notes after them.", "structure": {"cell": {"a": 5.935, "b": 6.128, "c": 8.518}, "sites": [["Mg", "4c", 0.25, 0.25, 0.25], ["Mg", "4e", 0, 0.25, 0.6426], ["Pt", "4a", 0, 0, 0], ["O", "8h", 0, 0.0203, 0.238], ["O", "8i", 0.2254, 0.25, 0.0021]], "relaxed_in": "r²SCAN", "starting_structure": "a calculated one from the Materials Project"}, "values": {"gap_slope_with_pressure_meV_per_GPa": 5.5, "gap_slope_with_log_volume_eV": -0.84, "least_direct_gap_slope_with_log_volume_eV": -1.61, "hydrostatic_bulk_modulus_GPa": 154}, "ground_state": {"method": "r²SCAN", "program": "dft", "energy_above_hull_meV_per_atom": 11, "band_gap_eV": 1.54, "band_gap_with_spin_orbit_eV": 1.6, "magnetic_order": "none"}, "notes_on_the_results": {"notes": ["With 2% less and more volume (steps of 0.02 in ln V), and the shape and atoms relaxed, the pressure changes by +3.22 and −2.94 GPa, which is a bulk modulus of 154 GPa. Each 1% of volume changes a by 0.37%, b by 0.21% and c by 0.42%.", "The r²SCAN gap changes by +18 meV when squeezed and by −16 meV when stretched, so dE/d ln V is −0.84 eV and dE/dP is 5.5 meV per GPa.", "The least direct gap changes by +33 meV when squeezed and by −31 meV when stretched, so its dE/d ln V is −1.61 eV and its dE/dP is 10.4 meV per GPa.", "A slope of under 1 eV in the volume is within the method's error, so even its sign is unsure.", "The remaining notes are on the crystal's structure and ground state.", "The crystal lies 11 meV per atom above another structure of this formula, one built by analogy with a form of Mg₂TiO₄, in space group C2."]}, "run_times": {"this_property": ["r²SCAN relaxation in a fixed cell, 6 runs (14 atoms, 288 k-points): from 7 s (2 steps) to 14 s (4 steps) on 16 vCPUs (AMD EPYC), summing to 63 s.", "r²SCAN single point with band energies, 3 runs (14 atoms, 4×4×4 k-mesh, bands at 56 k-points): 10 to 11 s each on 4 vCPUs (AMD EPYC), summing to 32 s.", "Together these used 19 vCPU-minutes."]}}